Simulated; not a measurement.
{"formula": "VW4Cr", "space_group": "P4/mmm", "property": "orbital make-up of the electronic states", "method": {"name": "r²SCAN, with Löwdin's projections of the states", "program": "our DFT code", "known_error": "In our tests on 61 crystals, our DFT code and VASP agreed within 0.05 eV on a centre and 1 point on a share nine times in ten, but another choice of orbitals often changes a share by 10 to 60% of itself, and typically moves a centre by 0.1 eV, or by 0.3 for an early metal's d and 0.7 for a metal's p."}, "notes": ["Our DFT code projects the states on free atoms' orbitals, made orthogonal by Löwdin's method, and our own script averages over energy, so counts and shares are approximate.", "A shell's centre is the mean energy of the middle 80% of its filled states, over all its element's atoms, and its marks are the means around their 10% and 90% points. Its count includes its share of the bonds, so a formally empty shell has one too.", "Energies are from the Fermi level, and states are counted down to −17 eV. A shell may have gaps between its marks, so its centre is a mean and needn't be a level. Weight in a distant band can pull a mark far out, and the centre too.", "Densities of states are of both spins, and are converged to about 5%, except beside narrow peaks and in dips. Those at the Fermi level are averaged over about 0.1 eV, so beside a steep edge they take in its tail.", "The rest of the states lies in shells that aren't named, such as most elements' outer s, or in no orbital, as between the atoms. Most metals' empty p shells aren't projected on, so their neighbours' counts and shares take in part of that weight.", "These states are calculated without spin–orbit coupling, which would split W 5d.", "The remaining notes are on the crystal's structure and ground state.", "r²SCAN puts the magnetic metals Cr, Fe and Co too low in energy beside many of their compounds, so one that has been made can seem unstable, most of all where that element is among its competing phases."], "values": {"filled_shells": {"V 3d": {"electrons_per_atom": 3.9, "centre_eV": -1.9, "lower_mark_eV": -4.2, "upper_mark_eV": -0.7}, "W 5d": {"electrons_per_atom": 4.9, "centre_eV": -2.85, "lower_mark_eV": -5.0, "upper_mark_eV": -1.0}, "Cr 3d": {"electrons_per_atom": 5.2, "centre_eV": -2.25, "lower_mark_eV": -4.5, "upper_mark_eV": -0.9}}, "states_at_the_fermi_level_per_eV_per_atom": 0.41, "mean_states_per_eV_per_atom_in_ranges_from_the_fermi_level": {"−1.5 to 0 eV": 0.92, "−0.3 to 0 eV": 0.39, "0 to 0.3 eV": 0.46, "0 to 1.5 eV": 0.78}, "shares_at_the_fermi_level_percent": {"W 5d": 47, "Cr 3d": 20, "V 3d": 16, "the rest": 18}, "states_at_the_fermi_level_per_eV_per_atom_of_its_element": {"V 3d": 0.38, "W 5d": 0.29, "Cr 3d": 0.49}}, "structure": {"cell": {"a": 3.089, "c": 9.245}, "sites": [["V", "1a", 0, 0, 0], ["W", "2g", 0, 0, 0.339], ["W", "2h", 0.5, 0.5, 0.1656], ["Cr", "1d", 0.5, 0.5, 0.5]], "relaxed_in": "r²SCAN", "starting_structure": "a calculated one from the Alexandria database"}, "ground_state": {"method": "r²SCAN", "program": "our DFT code", "energy_above_hull_meV_per_atom": 82, "magnetic_order": "none"}, "notes_on_the_results": {"notes": ["Within 1.5 eV of the Fermi level the density of states, per eV and atom and averaged over about 0.1 eV, is highest (1.70) at −1.45 eV. Within 1.5 eV of the Fermi level it is lowest (0.38) at −0.25 eV."]}, "run_times": {"this_property": ["Our DFT code, r²SCAN single point with density of states (6 atoms, 576 k-points, 3,087-point k-mesh for the density of states): 33 s on 4 vCPUs (AMD EPYC)."]}}